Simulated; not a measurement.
{"formula": "AgAu6Sb", "space_group": "Fmmm", "property": "optical response and colour of a metal", "method": {"name": "r²SCAN", "program": "dft", "known_error": "In our tests on 21 metals, its reflectance near 633 nm missed the measured one by 4 percentage points in the median, but by 19 to 28 in copper, TiN and AuAl₂, and in an earlier test by 38 in VN."}, "notes": ["The spectrum is that of independent particles, without local fields or spin–orbit coupling. The free electrons' damping isn't calculated, but taken as 0.1 eV. The transitions between bands are smeared by 0.1 eV, and their lifetimes, which would smooth peaks and dips, are left out.", "A reflectance is a flat surface's at normal incidence, and the colour is that of its mirror reflection in daylight. They and ε are means over polarisations. The film is free-standing and has that mean ε, and the sunlight is AM1.5G. The sphere is far smaller than the wavelength, and a value for a range is a mean over photon energy.", "r²SCAN puts the filled d bands of Au too high, so any transitions from them begin too low, in a true metal by some tenths of an eV.", "The lowest plasmon is taken as the first energy at which ε₁ rises through zero with an ε₂ under 2, or under 5 if that zero is sharp."], "values": {"unscreened_plasma_energy_of_free_electrons_eV": 6.03, "least_unscreened_plasma_energy_over_polarisations_eV": 5.46, "polarisation_of_plasmon_and_onset": "along b", "lowest_plasmon_eV": null, "interband_onset_eV": null, "reflectance_percent": {"450 nm": 61, "550 nm": 67, "633 nm": 71, "650 nm": 71}, "permittivity_at_633_nm": {"ε1": -15, "ε2": 18}, "interband_ε2": {"0.5 eV": 69, "0.75 eV": 70, "1 eV": 55, "1.25 eV": 38, "1.5 eV": 26, "2 eV": 17, "3 eV": 8.9, "5 eV": 5.5}, "plasmonic_quality_−ε1/ε2_at_633_nm": 0.79, "colour_CIELAB": {"L*": 86, "a*": 1, "b*": 6, "C*": 6}, "sunlight_absorbed_by_an_opaque_piece_percent": 28, "daylight_through_a_10_nm_film_percent": 26, "width_of_hyperbolic_range_eV": 0.0, "absorption_of_a_small_sphere_in_water_um2_per_um3": {"400 to 700 nm": 18, "700 to 1350 nm": 3.1}, "mean_interband_ε2_from_800_to_2500_nm": 51}, "structure": {"cell": {"a": 5.983, "b": 8.09, "c": 12.188}, "sites": [["Ag", "4a", 0, 0, 0], ["Au", "8i", 0, 0, 0.244], ["Au", "16j", 0.25, 0.25, 0.1278], ["Sb", "4b", 0, 0, 0.5]], "relaxed_in": "r²SCAN", "starting_structure": "a calculated one from the Alexandria database"}, "ground_state": {"method": "r²SCAN", "program": "dft", "energy_above_hull_meV_per_atom": 71, "magnetic_order": "none"}, "notes_on_the_results": {"notes": ["The free electrons' plasma energy is 6.03 eV (6.0 along a, 6.6 along b and 5.5 along c). The plasmon is given for light polarised along b, where the crystal conducts best. That polarisation's ε₁ first rises through zero at 6.21 eV, but with an ε₂ of 4.5 that is too damped to count as a plasmon. With such a loss a zero counts only if its width is under a fifth of its energy, and this one's width is 5.17 eV. That polarisation has no plasmon up to 23 eV.", "For light polarised along b, the ε₂ of the transitions between bands is already over 1 at 0.3 eV, the lowest energy that is looked at, so no onset is given.", "At 633 nm, depending on the polarisation, it reflects 69% along a, 72% along b and 71% along c, a contrast of 3 points.", "The absorption of a small sphere of it in water has no strong, clear peak between 0.5 and 5 eV, but rises to 81 μm² per μm³ by 5 eV. The sphere's plasmon needs ε₁ near −3.5 and a small ε₂.", "From 6.21 eV to 6.43 eV, ε₁ is negative for one polarisation and positive for another. But to count as hyperbolic it has to be larger in size than ε₂ in both, and no such range is 0.05 eV wide. Within that stretch it comes nearest at 6.27 eV, where ε is −0.04 + 4.8i along a, 0.11 + 4.6i along b and −0.11 + 4.4i along c."]}, "run_times": {"this_property": ["r²SCAN single point with independent-particle optics (8 atoms, 432 k-points, 216-point k-mesh for the optics, 120 bands, k·p interpolation between the k-points): 83 s on 4 vCPUs (AMD EPYC)."]}}